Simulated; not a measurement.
{"formula": "Sr4CoTiO8", "space_group": "Cmmm", "property": "refractive index and optical absorption", "method": {"name": "r²SCAN+U by independent particles, moved to HSE06's gap, without excitons, local fields, phonons or spin–orbit coupling", "program": "dft", "known_error": "We have no test on magnets, and in our tests on 54 other crystals with direct gaps over 1.2 eV, it missed the refractive index measured below the gap by 3% on average."}, "notes": ["In a magnet one shift for all transitions is crude, and those within an ion's own shell, which colour many such crystals, are missing. Its magnetic order, with its orbitals, has less symmetry than the given structure, and so adds to any difference between polarisations. Domains, or warmth, would average that part out.", "The onsets share the error of HSE06's gap. In our tests on 44 magnetic insulators of 3d metals, HSE06 missed the measured gap, mostly an edge of absorption, by 0.7 eV on average, and was usually too wide.", "The remaining notes are on the crystal's structure and ground state.", "In our tests on oxides, the gap in r²SCAN with a U missed measured ones by 0.5 eV on average, and was about as often too wide as too narrow.", "r²SCAN+U can choose the wrong magnetic order, or give one to a crystal that really has none."], "caution": "Some of these results are doubtful; see the notes after them.", "values": {"refractive_index_at_long_wavelengths": 2.21, "electronic_permittivity": 4.9, "refractive_index_at_589_nm": 2.38, "refractive_index_at_589_nm_by_polarisation": {"along a": 2.36, "along b": 2.39, "along c": 2.38}, "birefringence_at_long_wavelengths": 0.037, "birefringence_at_589_nm": 0.027, "abbe_number": null, "onset_of_direct_absorption_at_1_per_μm_eV": 2.83, "onset_above_band_gap_eV": 0.14, "onset_of_direct_absorption_at_10_per_μm_eV": 2.95, "direct_absorption_at_589_nm_per_μm": 0, "efficiency_of_an_ideal_solar_cell_0.5_μm_thick_by_direct_absorption_percent": 6.6}, "structure": {"cell": {"a": 5.403, "b": 12.521, "c": 5.396}, "sites": [["Sr", "4i", 0, 0.3554, 0], ["Sr", "4j", 0, 0.1436, 0.5], ["Co", "2a", 0, 0, 0], ["Ti", "2c", 0.5, 0, 0.5], ["O", "4i", 0, 0.1541, 0], ["O", "4j", 0, 0.3417, 0.5], ["O", "8o", 0.2459, 0, 0.2449]], "relaxed_in": "r²SCAN+U (U = 2.3 eV on Co and 1.4 eV on Ti)", "starting_structure": "a guess, made by putting other elements into another crystal's structure, and relaxing or resizing it with learned potentials"}, "ground_state": {"method": "r²SCAN+U", "program": "dft", "energy_above_hull_meV_per_atom": 0, "magnetic_order": "antiferromagnetic"}, "notes_on_the_results": {"notes": ["Every transition is moved up by 1.13 eV, which makes the least direct gap 2.69 eV, as in HSE06. That is also its band gap.", "The transition across r²SCAN+U's least direct gap is forbidden or nearly so: its Kane energy 2|p|²/m is under 0.01 eV. The first transition at that point whose mean Kane energy is 1 eV or more lies 0.28 eV higher.", "The polarisations' onsets lie close together: their spread, from where one reaches 1 per μm to where all do, is 0.04 eV.", "Up to 10 eV, the mean ε₂, smoothed, has peaks of 4.5 at 3.3 eV, 2.0 at 4.5 eV, 6.2 at 6.2 eV and 4.3 at 8.4 eV.", "The mean index rises by 0.1963 from 656 to 486 nm, for an Abbe number of 7.0, which doesn't count, since the crystal absorbs at or near those wavelengths.", "Sunlight (AM1.5G) offers 4.1 mA/cm² above the band gap of 2.69 eV, of which a film 500 nm thick on a mirror, with no reflection at its front, absorbs 3.0. With only the radiative loss of a perfect absorber with that gap, a film's efficiency would be 6.6%.", "The order of its spins splits polarisations that the given structure makes alike, so the spread of the onsets is unsure, and the birefringence may owe something to that order."]}, "run_times": {"this_property": ["HSE06 single point with band energies (28 atoms, 24 k-points, bands at 3 k-points, spin-polarised): 3.1 min on 16 vCPUs (AMD EPYC).", "r²SCAN+U single point with independent-particle optics, 2 runs (28 atoms, 120 k-points, spin-polarised): 70 s (1 k-point for the optics, 100 empty bands) and 28 min (140 empty bands) on 16 vCPUs (AMD EPYC).", "Together these used 8.5 vCPU-hours."]}}